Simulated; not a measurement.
{"formula": "Na3GeSe3", "space_group": "P2_1/c", "property": "relaxed structure and formation energy", "method": {"name": "r²SCAN+rVV10", "program": "dft"}, "notes": ["A learned potential took the relaxation's first steps, and DFT finished it. No distortion of lower symmetry was looked for, except any that an order of spins or orbitals brings, so the crystal may be unstable against one.", "The hull is built from a list of measured and predicted phases of these elements, in the same method. Most of those were relaxed by a learned potential and then loosely by DFT, which in a few left the potential's cell as it was.", "A label such as Na1 counts that element's sites, in the structure's order.", "The formation energy is relative to bcc Na, diamond Ge and trigonal Se.", "The gap in r²SCAN+rVV10 is typically 20 to 30% too narrow, by our tests."], "caution": "Some of these results are doubtful; see the notes after them.", "structure": {"cell": {"a": 8.354, "b": 11.822, "c": 8.163, "beta": 119.55}, "sites": [["Na", "4e", 0.0028, 0.1632, 0.0216], ["Na", "4e", 0.2313, 0.063, 0.517], ["Na", "4e", 0.4656, 0.7241, 0.2088], ["Ge", "4e", 0.3407, 0.0092, 0.9635], ["Se", "4e", 0.161, 0.6211, 0.2253], ["Se", "4e", 0.2516, 0.1975, 0.8661], ["Se", "4e", 0.3335, 0.5316, 0.7411]], "relaxed_in": "r²SCAN+rVV10", "before_relaxation": {"source": "a calculated one from the Materials Project", "space_group": "P2_1/c", "cell": {"a": 8.37, "b": 11.9, "c": 8.238, "beta": 119.28}, "sites": [["Na", "4e", 0.0054, 0.1629, 0.0238], ["Na", "4e", 0.2296, 0.0593, 0.5144], ["Na", "4e", 0.4673, 0.7292, 0.2227], ["Ge", "4e", 0.3406, 0.0099, 0.9626], ["Se", "4e", 0.1614, 0.6195, 0.2268], ["Se", "4e", 0.254, 0.1976, 0.8651], ["Se", "4e", 0.3303, 0.5302, 0.7369]]}}, "values": {"formation_energy_eV_per_atom": -1.019, "energy_above_hull_meV_per_atom": 0, "cohesive_energy_eV_per_atom": 3.24, "band_gap_eV": 2.39, "gap_is_direct": false, "least_direct_gap_eV": 2.44, "density_g_per_cm3": 3.58, "volume_Å3_per_atom": 25.05, "magnetic_order": "none", "dimensions_of_bonding": 3, "is_polar": false, "nearest_neighbours_Å": {"Ge–Se": 2.35, "Na–Se": 2.87}, "neighbours": {"Na1 and Na2": "6 Se at 2.95 to 3.36 Å", "Na3": "5 Se at 2.87 to 3.38 Å [distorted NaSe₅ square pyramid; 1 more Se at 3.94 Å]", "Ge": "3 Se (2 at 2.35 and 1 at 2.36 Å) and 1 Ge at 2.43 Å [GeSe₃, with angles of 111 and 112°]", "Se1": "1 Ge at 2.35 Å and 5 Na at 2.88 to 3.12 Å", "Se2 and Se3": "1 Ge at 2.35 to 2.36 Å and 6 Na at 2.87 to 3.38 Å"}, "shortest_distances_of_other_pairs_Å": {"Na–Ge": 3.35, "Na–Na": 3.49}, "lowest_mixture_of_other_formulas": [{"formula": "Na4Ge2Se5", "space_group": "P-1", "share_of_atoms": 0.786, "formation_energy_eV_per_atom": -0.953, "structure_is_from": "the Materials Project"}, {"formula": "Na2Se", "space_group": "Fm-3m", "share_of_atoms": 0.214, "formation_energy_eV_per_atom": -1.253, "structure_is_from": "the Materials Project"}], "energy_above_that_mixture_meV_per_atom": -2}, "notes_on_the_results": {"notes": ["Through its 6 Se, Na1 shares faces with 3 Na, edges with 4 Na and 2 Ge, and corners with 11 Na (Na–Se–Na 103 to 165°) and 2 Ge. Through its 6 Se, Na2 shares faces with 3 Na, edges with 4 Na and 1 Ge, and corners with 11 Na (Na–Se–Na 103 to 144°) and 4 Ge. Through its 5 Se, Na3 shares faces with 2 Na, edges with 3 Na and 1 Ge, and corners with 12 Na (Na–Se–Na 87 to 165°) and 3 Ge. Through its 3 Se, Ge shares edges with 4 Na, and corners with 9 Na.", "Learned potentials relaxed some other structures of this formula and put them higher, and DFT didn't calculate them, so one may still be lower.", "No moments survive from a start with parallel spins.", "The band gap is indirect, from the zone-boundary point k = (0.5, 0, 0) to a point near k = (0.09, 0, −0.26). The least direct gap lies at the zone-boundary point k = (0.5, 0, 0). Here k is in the reciprocal axes of the conventional cell."], "on_the_method": {"known_error": "On compounds with a large volume per atom in our tests, it missed measured formation enthalpies by 0.06 eV per atom and volumes by 1.7% on average. Its competing phases and elements may have used any of our builds. Put on one zero, their energies agreed within 0.13 meV per atom in nine of ten, but about one magnetic run in fifty ended in another state."}}, "run_times": {"relaxation_and_ground_state": ["r²SCAN+rVV10 single point, 2 runs (28 atoms): 18 s (20 k-points, spin-polarised) and 19 s (60 k-points) on 16 vCPUs (AMD EPYC).", "r²SCAN+rVV10 relaxation (28 atoms, 20 k-points, 6 steps): 20 s on 16 vCPUs (AMD EPYC).", "r²SCAN+rVV10 single point with band energies, 4 runs (28 atoms, 20 k-points): from 13 s (bands at 10 k-points) to 34 s (bands at 69 k-points) on 16 vCPUs (AMD EPYC), summing to 86 s.", "Together these used 38 vCPU-minutes."]}}